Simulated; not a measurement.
{"formula": "CrGeOS", "space_group": "R3m", "property": "magnetic moments under pressure", "method": {"name": "r²SCAN+rVV10, from cells of slightly less and more volume with the shape and atoms relaxed, at 0 K", "program": "dft", "known_error": "In our tests of r²SCAN on three strongly magnetic metals, the net moment's fall with pressure was within 12% of the measured one in two of them, but three times too small in YFe₂, and in 29 crystals whose d ln m/d ln V was 1 or more, another meta-GGA found no magnetic order in half, and typically differed by a factor of two in the rest."}, "notes": ["Its molecules, chains or layers are only weakly bound to one another, so the modulus, and any slope per GPa, is rough.", "The remaining notes are on the crystal's structure and ground state.", "Without a U, r²SCAN+rVV10 can turn an insulating sulfide or selenide with moments into a metal, as r²SCAN did GaV₄S₈ in our tests, though most such metals had no gap in HSE06 either.", "r²SCAN+rVV10 can give a metal moments that are too large, or that the real one lacks, and can choose the wrong order."], "caution": "The crystal's structure or ground state is in some doubt; see the notes after the results.", "structure": {"cell": {"a": 3.013, "c": 22.995}, "sites": [["Cr", "3a", 0, 0, 0], ["Ge", "3a", 0, 0, 0.4673], ["O", "3a", 0, 0, 0.3862], ["S", "3a", 0, 0, 0.2685]], "relaxed_in": "r²SCAN+rVV10", "starting_structure": "a calculated one from the Alexandria database"}, "values": {"log_moment_slope_with_log_volume": 0.55, "hydrostatic_bulk_modulus_GPa": 46.9}, "ground_state": {"method": "r²SCAN+rVV10", "program": "dft", "energy_above_hull_meV_per_atom": 426, "magnetic_order": "antiferromagnetic"}, "notes_on_the_results": {"notes": ["With 2% less and more volume (steps of 0.02 in ln V), and the shape and atoms relaxed, in the same magnetic order, the pressure changes by +1.03 and −0.85 GPa, which is a bulk modulus of 46.9 GPa. Each 1% of volume changes a by 0.25% and c by 0.50%.", "The integral of the spin density's size, which is 0.74 μB per atom, changes by −1.15% when squeezed and by +1.06% when stretched, so d ln m/d ln V is 0.55.", "The remaining notes are on the crystal's structure and ground state.", "Another structure of this formula, one from Alexandria in space group Cm, lies 40 meV per atom below the crystal.", "A non-collinear magnetic order, of which none was calculated, is likely to be lower.", "In its magnetic order, a distortion strains the crystal by up to 1.5% and shifts atoms by up to 0.05 Å, which is averaged out in the structure that is given."]}, "run_times": {"this_property": ["r²SCAN+rVV10 relaxation in a fixed cell, 9 runs (16 atoms, 400 k-points, spin-polarised): from 37 s (2 steps) to 1.7 min (4 steps) on 16 vCPUs (AMD EPYC), summing to 12 min."]}}